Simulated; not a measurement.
{"material": "amorphous Mg₀.₆Zr₀.₄O₁.₄ on Ga₂AsP", "family": "amorphous insulators on silicon, germanium and other cubic channels", "design": {"channel": "Ga2AsP", "host": "Mg", "guest": "Zr", "share": 0.4, "nitrogen": 0}, "what": "one periodic stack of amorphous Mg₀.₆Zr₀.₄O₁.₄ and Ga₂AsP(001), with two interfaces", "formula": "Ga48Mg34Zr23As20O92P20", "method": "A stack is periodic, with two abrupt interfaces on Ga₂AsP(001), and has no native oxide, interlayer, hydrogen or fixed charge. Both of the channel's faces end in Ga. The insulator has just enough extra anions to take the electrons of the faces' cut bonds. The channel is an unstrained, ordered cell of eight atoms, and not a random alloy. The insulator was melted and quenched between the faces by the learned potential PET-MAD, with every mass set to 25 u, under restraints that keep the channel whole, its back bonds free of anions, the anions apart and the film unpolarised. Then r²SCAN relaxed it for up to about eight steps at one k-point, with the channel's inner planes held, and lined up the two sides by the potentials at their atoms. The insulator's edges are medians over 6 cells of the glass alone, which PET-MAD quenched and r²SCAN relaxed. They are from PBE0 with 1/ε∞ of exact exchange, in one snapshot of PET-MAD's zero-point and 300 K vibrations. The channel's edges are HSE06's at r²SCAN's lattice, with the valence edge raised as spin–orbit coupling raises r²SCAN's. The code is our DFT code, but for the channel's lattice and spin–orbit shift and the glass's ε∞, which are VASP's.", "check_against_measurements": {"summary": "This method failed its check, against internal photoemission from one group on 12 channels and photoemission from seven groups on silicon. Between channels, a change in the insulator's conduction edge over the channel's valence edge was 0.68 eV off (root mean square), where 0.5 was allowed and predicting no change gives 0.70. A change of insulator was 0.69 eV off for electrons, against 0.64, and 0.87 for holes, against 0.92. Without silica, both were about twice as far off as predicting no change. Against internal photoemission, the conduction edges of insulators other than silica lay 0.5 eV too low on silicon, on average, and 0.5 eV too high on germanium. Barriers for holes were 0.7 eV too high on average, and Al₂O₃'s and HfO₂'s on silicon 0.9 to 2.3 eV too high. Nine of the alloy channels weren't compared, SiGe among them. The channel's gap, which the barrier for electrons subtracts, is unchecked, as are the density, the permittivity and the bonds.", "properties": {}}, "caveats": ["The potential feels no long-range field, and it sets where the ions near the interface end up, and so the interface's dipole. Melting eight pairs again in r²SCAN moved their mean barriers by up to 0.7 eV, and the standard errors leave that out.", "A stack has a gap if r²SCAN gives it over 0.3 eV at its one k-point. The others are averaged in, and the mean is unsound if they are the majority.", "By our own rule, a cell is partly crystallised if its cations' strongest Bragg peak is over half a perfect crystal's. Glassy ones have 0.15 to 0.4 of it, and some lie between.", "The hybrid's gaps of these glasses can miss those of real films by about 2 eV either way. Silica's is 9.9 eV against a measured 8.9 (Afanas'ev and Stesmans, 2000)."], "this_stack": {"electron_barrier_ev": 1.527, "hole_barrier_ev": 2.675, "r2scan_gap_at_one_k_point_ev": 2.019}, "mean_of_all_stacks": {"electron_barrier_ev": 1.433, "hole_barrier_ev": 2.771, "percent_with_a_gap": 100.0}, "partly_crystallised": false, "strongest_bragg_peak_of_the_cations": 0.266, "mean_atom_of_the_channel_faces": {"bonds_to_insulator_anions": 1.875, "bonds_to_insulator_cations": 0.188, "bonds_along_the_face": 0.0, "share_with_under_four_bonds": 0.125}, "largest_force_left_ev_angstrom": 0.011, "quench_ps": 13.8, "structure_from_learned_potential": {"lattice_angstrom": [[11.115, 0.0, 0.0], [0.0, 11.115, 0.0], [0.0, 0.0, 31.931]], "sites_fractional": [["Ga", 0.9451, 0.9776, 0.4456], ["Ga", 0.2719, 0.2574, 0.4367], ["Ga", 0.0356, 0.5313, 0.4393], ["Ga", 0.235, 0.7647, 0.432], ["Ga", 0.5326, 0.0069, 0.4392], ["Ga", 0.7177, 0.2617, 0.4375], ["Ga", 0.5441, 0.5611, 0.4357], ["Ga", 0.7618, 0.7525, 0.4309], ["P", 0.1304, 0.3761, 0.3965], ["As", 0.3861, 0.119, 0.394], ["P", 0.104, 0.8873, 0.3945], ["As", 0.3796, 0.6433, 0.3906], ["P", 0.617, 0.3934, 0.3929], ["As", 0.8679, 0.1362, 0.3986], ["P", 0.6319, 0.8762, 0.39], ["As", 0.8914, 0.6247, 0.3903], ["Ga", 0.0062, 0.2525, 0.3515], ["Ga", 0.2445, 0.003, 0.3506], ["Ga", 0.0082, 0.7547, 0.3468], ["Ga", 0.2498, 0.5027, 0.3501], ["Ga", 0.5036, 0.2513, 0.349], ["Ga", 0.7508, 0.0062, 0.3491], ["Ga", 0.5094, 0.7576, 0.3462], ["Ga", 0.75, 0.5027, 0.3486], ["P", 0.125, 0.125, 0.3046], ["As", 0.375, 0.375, 0.3046], ["P", 0.125, 0.625, 0.3046], ["As", 0.375, 0.875, 0.3046], ["P", 0.625, 0.125, 0.3046], ["As", 0.875, 0.375, 0.3046], ["P", 0.625, 0.625, 0.3046], ["As", 0.875, 0.875, 0.3046], ["Ga", 0.0044, 0.0, 0.2611], ["Ga", 0.2456, 0.25, 0.2611], ["Ga", 0.0044, 0.5, 0.2611], ["Ga", 0.2456, 0.75, 0.2611], ["Ga", 0.5044, 0.0, 0.2611], ["Ga", 0.7456, 0.25, 0.2611], ["Ga", 0.5044, 0.5, 0.2611], ["Ga", 0.7456, 0.75, 0.2611], ["P", 0.125, 0.375, 0.2176], ["As", 0.375, 0.125, 0.2176], ["P", 0.125, 0.875, 0.2176], ["As", 0.375, 0.625, 0.2176], ["P", 0.625, 0.375, 0.2176], ["As", 0.875, 0.125, 0.2176], ["P", 0.625, 0.875, 0.2176], ["As", 0.875, 0.625, 0.2176], ["Ga", 0.0044, 0.25, 0.1741], ["Ga", 0.2456, 0.0, 0.1741], ["Ga", 0.0044, 0.75, 0.1741], ["Ga", 0.2456, 0.5, 0.1741], ["Ga", 0.5044, 0.25, 0.1741], ["Ga", 0.7456, 0.0, 0.1741], ["Ga", 0.5044, 0.75, 0.1741], ["Ga", 0.7456, 0.5, 0.1741], ["P", 0.125, 0.125, 0.1305], ["As", 0.375, 0.375, 0.1305], ["P", 0.125, 0.625, 0.1305], ["As", 0.375, 0.875, 0.1305], ["P", 0.625, 0.125, 0.1305], ["As", 0.875, 0.375, 0.1305], ["P", 0.625, 0.625, 0.1305], ["As", 0.875, 0.875, 0.1305], ["Ga", 0.0072, 0.9961, 0.0861], ["Ga", 0.2486, 0.2517, 0.087], ["Ga", 0.001, 0.5021, 0.0871], ["Ga", 0.2487, 0.7535, 0.0855], ["Ga", 0.5027, 0.9995, 0.0866], ["Ga", 0.7449, 0.2564, 0.0865], ["Ga", 0.5019, 0.5023, 0.0849], ["Ga", 0.7467, 0.7509, 0.0879], ["P", 0.1301, 0.3857, 0.044], ["As", 0.3745, 0.1276, 0.041], ["P", 0.1362, 0.8834, 0.0393], ["As", 0.3738, 0.629, 0.0405], ["P", 0.6376, 0.3936, 0.0386], ["As", 0.8702, 0.1235, 0.0444], ["P", 0.6282, 0.8751, 0.0446], ["As", 0.8759, 0.6315, 0.0435], ["Ga", 0.0309, 0.2287, 0.0128], ["Ga", 0.2321, 0.033, 0.9913], ["Ga", 0.0247, 0.7391, 0.002], ["Ga", 0.2282, 0.5215, 0.9956], ["Ga", 0.541, 0.2308, 0.0095], ["Ga", 0.7328, 0.0078, 0.0003], ["Ga", 0.5234, 0.7419, 1.0], ["Ga", 0.7453, 0.5439, 0.9901], ["O", 0.083, 0.849, 0.5371], ["Mg", 0.9594, 0.8319, 0.6667], ["O", 0.4026, 0.2529, 0.625], ["Mg", 0.6956, 0.1074, 0.9184], ["Zr", 0.2147, 0.7025, 0.8595], ["O", 0.4084, 0.4875, 0.6505], ["Mg", 0.2787, 0.2469, 0.7599], ["Zr", 0.1608, 0.8103, 0.5946], ["O", 0.3049, 0.9222, 0.5652], ["O", 0.1348, 0.9564, 0.7735], ["Mg", 0.465, 0.1819, 0.8434], ["Mg", 0.21, 0.2886, 0.849], ["O", 0.4979, 0.5497, 0.7743], ["Zr", 0.4254, 0.4743, 0.9065], ["Zr", 0.9019, 0.8967, 0.9039], ["O", 0.6148, 0.1439, 0.4603], ["Mg", 0.7976, 0.5069, 0.4962], ["Mg", 0.306, 0.5304, 0.4886], ["Zr", 0.2242, 0.0102, 0.7094], ["O", 0.656, 0.3003, 0.5746], ["O", 0.3738, 0.3437, 0.8705], ["O", 0.0204, 0.9299, 0.61], ["O", 0.4632, 0.4889, 0.5683], ["Zr", 0.3666, 0.0887, 0.5992], ["O", 0.6372, 0.8598, 0.7174], ["Zr", 0.967, 0.1013, 0.6495], ["Mg", 0.915, 0.5817, 0.734], ["O", 0.5084, 0.311, 0.799], ["O", 0.96, 0.1497, 0.5851], ["Mg", 0.2852, 0.9792, 0.8073], ["Mg", 0.1822, 0.5244, 0.7689], ["O", 0.8956, 0.7828, 0.8051], ["O", 0.7944, 0.0174, 0.8696], ["Mg", 0.7725, 0.1679, 0.7364], ["O", 0.7525, 0.0541, 0.5359], ["O", 0.792, 0.5501, 0.776], ["Mg", 0.3141, 0.2609, 0.523], ["O", 0.9678, 0.5427, 0.4916], ["O", 0.0318, 0.2731, 0.8486], ["Zr", 0.0955, 0.2965, 0.5885], ["Mg", 0.4212, 0.4957, 0.7159], ["O", 0.2735, 0.037, 0.6501], ["Zr", 0.9289, 0.9837, 0.5537], ["Mg", 0.3984, 0.4456, 0.8154], ["Mg", 0.8128, 0.648, 0.8328], ["O", 0.4075, 0.8414, 0.793], ["O", 0.8161, 0.9785, 0.652], ["O", 0.9081, 0.5125, 0.8621], ["O", 0.5649, 0.7578, 0.5514], ["O", 0.76, 0.3506, 0.8288], ["O", 0.1479, 0.5608, 0.8888], ["O", 0.7855, 0.9694, 0.9487], ["Mg", 0.0484, 0.8039, 0.7778], ["O", 0.1002, 0.6372, 0.5801], ["O", 0.6467, 0.8367, 0.7978], ["Mg", 0.5272, 0.7087, 0.8262], ["O", 0.4622, 0.1673, 0.5428], ["O", 0.1032, 0.725, 0.6539], ["O", 0.1019, 0.6101, 0.9736], ["O", 0.8712, 0.2209, 0.6841], ["O", 0.6746, 0.3351, 0.734], ["Zr", 0.2922, 0.5466, 0.5882], ["O", 0.5328, 0.9131, 0.4856], ["Zr", 0.7362, 0.716, 0.5918], ["Mg", 0.4713, 0.8209, 0.6007], ["O", 0.9539, 0.7793, 0.953], ["Zr", 0.938, 0.3787, 0.8107], ["Zr", 0.0125, 0.56, 0.6336], ["O", 0.6504, 0.5736, 0.852], ["O", 0.562, 0.0656, 0.8039], ["O", 0.8342, 0.5138, 0.9417], ["O", 0.3619, 0.0743, 0.7522], ["Mg", 0.2858, 0.3353, 0.6635], ["O", 0.1777, 0.6889, 0.7971], ["O", 0.2804, 0.5955, 0.7243], ["O", 0.3234, 0.7231, 0.618], ["O", 0.0135, 0.0296, 0.4973], ["O", 0.1168, 0.1437, 0.9774], ["O", 0.9548, 0.4187, 0.5938], ["Zr", 0.5211, 0.9533, 0.7601], ["O", 0.6294, 0.6474, 0.9676], ["O", 0.0557, 0.7702, 0.8795], ["O", 0.9297, 0.7566, 0.7239], ["O", 0.7995, 0.2506, 0.9072], ["O", 0.286, 0.6509, 0.5356], ["O", 0.6036, 0.0904, 0.7119], ["Mg", 0.781, 0.4155, 0.5877], ["O", 0.6834, 0.4405, 0.6399], ["O", 0.463, 0.6066, 0.4832], ["O", 0.8152, 0.8375, 0.5566], ["O", 0.2894, 0.8768, 0.8691], ["Mg", 0.1944, 0.0283, 0.8898], ["O", 0.5133, 0.9925, 0.6189], ["O", 0.024, 0.4667, 0.7621], ["O", 0.3864, 0.6023, 0.8583], ["O", 0.1077, 0.2354, 0.6464], ["Zr", 0.6368, 0.1901, 0.5258], ["O", 0.5585, 0.8161, 0.8772], ["Zr", 0.6437, 0.9588, 0.6642], ["O", 0.8443, 0.0122, 0.7556], ["O", 0.6256, 0.7903, 0.6334], ["Mg", 0.5653, 0.5887, 0.5318], ["O", 0.5895, 0.4175, 0.9193], ["O", 0.9333, 0.4725, 0.6852], ["Mg", 0.7784, 0.3777, 0.6845], ["Mg", 0.0909, 0.6614, 0.518], ["Mg", 0.2658, 0.7031, 0.6763], ["Mg", 0.3146, 0.7374, 0.7586], ["O", 0.1382, 0.188, 0.7313], ["Mg", 0.01, 0.084, 0.7591], ["Mg", 0.4212, 0.7849, 0.5073], ["O", 0.6287, 0.1292, 0.9781], ["Zr", 0.7939, 0.8453, 0.7588], ["Zr", 0.7532, 0.4154, 0.892], ["O", 0.2115, 0.1481, 0.5625], ["O", 0.24, 0.1412, 0.4788], ["Zr", 0.4355, 0.9237, 0.9086], ["Zr", 0.6483, 0.4412, 0.7871], ["O", 0.6908, 0.6217, 0.4612], ["O", 0.8265, 0.8708, 0.4663], ["O", 0.3787, 0.3241, 0.7168], ["O", 0.7335, 0.3336, 0.4906], ["Mg", 0.5185, 0.2312, 0.7394], ["O", 0.8232, 0.7311, 0.8888], ["O", 0.5383, 0.0665, 0.8893], ["Mg", 0.9193, 0.1542, 0.8755], ["O", 0.8736, 0.6841, 0.6303], ["Zr", 0.9868, 0.6228, 0.9123], ["O", 0.2816, 0.1238, 0.8436], ["O", 0.3009, 0.8463, 0.7108], ["O", 0.2439, 0.3843, 0.7976], ["O", 0.3292, 0.4622, 0.9564], ["Zr", 0.526, 0.3867, 0.615], ["O", 0.7314, 0.5589, 0.5539], ["O", 0.1677, 0.6278, 0.4595], ["O", 0.173, 0.458, 0.6328], ["O", 0.043, 0.9899, 0.6923], ["Zr", 0.2026, 0.9951, 0.5123], ["Mg", 0.0113, 0.3172, 0.7176], ["Mg", 0.687, 0.8917, 0.5143], ["O", 0.2949, 0.0132, 0.9395], ["Mg", 0.6594, 0.697, 0.9068], ["O", 0.0254, 0.0247, 0.8933], ["O", 0.2806, 0.8635, 0.4768], ["O", 0.9157, 0.2455, 0.7673], ["Mg", 0.6446, 0.9574, 0.8459], ["O", 0.458, 0.8301, 0.9589], ["O", 0.3369, 0.3659, 0.4731], ["O", 0.2242, 0.3945, 0.5551]]}, "structure_after_r2scan": {"lattice_angstrom": [[11.115, 0.0, 0.0], [0.0, 11.115, 0.0], [0.0, 0.0, 31.931]], "sites_fractional": [["Ga", 0.9446, 0.967, 0.4445], ["Ga", 0.2624, 0.2391, 0.4377], ["Ga", 0.0269, 0.5189, 0.4375], ["Ga", 0.23, 0.7534, 0.4317], ["Ga", 0.5291, 0.9932, 0.4378], ["Ga", 0.7117, 0.2507, 0.4385], ["Ga", 0.542, 0.5529, 0.4346], ["Ga", 0.7599, 0.7425, 0.4282], ["P", 0.1277, 0.3665, 0.3962], ["As", 0.3841, 0.1118, 0.3939], ["P", 0.1029, 0.8816, 0.3945], ["As", 0.3783, 0.638, 0.3904], ["P", 0.616, 0.3856, 0.3926], ["As", 0.8656, 0.1303, 0.3993], ["P", 0.6314, 0.8698, 0.3884], ["As", 0.8905, 0.6181, 0.3883], ["Ga", 0.0028, 0.2479, 0.3513], ["Ga", 0.2419, 0.9998, 0.3504], ["Ga", 0.0068, 0.7522, 0.3464], ["Ga", 0.2464, 0.4978, 0.3504], ["Ga", 0.5014, 0.2479, 0.3491], ["Ga", 0.7493, 0.0046, 0.349], ["Ga", 0.5065, 0.7539, 0.3456], ["Ga", 0.7462, 0.4983, 0.3482], ["P", 0.125, 0.125, 0.3046], ["As", 0.375, 0.375, 0.3046], ["P", 0.125, 0.625, 0.3046], ["As", 0.375, 0.875, 0.3046], ["P", 0.625, 0.125, 0.3046], ["As", 0.875, 0.375, 0.3046], ["P", 0.625, 0.625, 0.3046], ["As", 0.875, 0.875, 0.3046], ["Ga", 0.0044, 0.0, 0.2611], ["Ga", 0.2456, 0.25, 0.2611], ["Ga", 0.0044, 0.5, 0.2611], ["Ga", 0.2456, 0.75, 0.2611], ["Ga", 0.5044, 0.0, 0.2611], ["Ga", 0.7456, 0.25, 0.2611], ["Ga", 0.5044, 0.5, 0.2611], ["Ga", 0.7456, 0.75, 0.2611], ["P", 0.125, 0.375, 0.2176], ["As", 0.375, 0.125, 0.2176], ["P", 0.125, 0.875, 0.2176], ["As", 0.375, 0.625, 0.2176], ["P", 0.625, 0.375, 0.2176], ["As", 0.875, 0.125, 0.2176], ["P", 0.625, 0.875, 0.2176], ["As", 0.875, 0.625, 0.2176], ["Ga", 0.0044, 0.25, 0.1741], ["Ga", 0.2456, 0.0, 0.1741], ["Ga", 0.0044, 0.75, 0.1741], ["Ga", 0.2456, 0.5, 0.1741], ["Ga", 0.5044, 0.25, 0.1741], ["Ga", 0.7456, 0.0, 0.1741], ["Ga", 0.5044, 0.75, 0.1741], ["Ga", 0.7456, 0.5, 0.1741], ["P", 0.125, 0.125, 0.1305], ["As", 0.375, 0.375, 0.1305], ["P", 0.125, 0.625, 0.1305], ["As", 0.375, 0.875, 0.1305], ["P", 0.625, 0.125, 0.1305], ["As", 0.875, 0.375, 0.1305], ["P", 0.625, 0.625, 0.1305], ["As", 0.875, 0.875, 0.1305], ["Ga", 0.0072, 0.9952, 0.0858], ["Ga", 0.2496, 0.2482, 0.0869], ["Ga", 0.0006, 0.5014, 0.0876], ["Ga", 0.2488, 0.7513, 0.0853], ["Ga", 0.5022, 0.9987, 0.0865], ["Ga", 0.7461, 0.2529, 0.0866], ["Ga", 0.5023, 0.5, 0.0852], ["Ga", 0.7476, 0.7484, 0.0881], ["P", 0.1262, 0.3791, 0.0456], ["As", 0.3707, 0.121, 0.0399], ["P", 0.1317, 0.8773, 0.0389], ["As", 0.371, 0.6217, 0.041], ["P", 0.6349, 0.3852, 0.0394], ["As", 0.8674, 0.1183, 0.0435], ["P", 0.6248, 0.8691, 0.0455], ["As", 0.8723, 0.6247, 0.0435], ["Ga", 0.0286, 0.2243, 0.0123], ["Ga", 0.2259, 0.0228, 0.9906], ["Ga", 0.0215, 0.7288, 0.0019], ["Ga", 0.224, 0.5094, 0.9974], ["Ga", 0.5384, 0.2229, 0.0089], ["Ga", 0.7297, 0.9979, 0.0007], ["Ga", 0.5232, 0.7314, 0.0012], ["Ga", 0.7411, 0.5288, 0.9915], ["O", 0.0745, 0.8269, 0.5376], ["Mg", 0.9398, 0.7989, 0.6664], ["O", 0.3816, 0.2207, 0.6261], ["Mg", 0.6825, 0.0817, 0.9185], ["Zr", 0.2009, 0.6723, 0.8592], ["O", 0.3975, 0.4526, 0.6535], ["Mg", 0.2616, 0.209, 0.7604], ["Zr", 0.1464, 0.785, 0.5962], ["O", 0.2966, 0.8897, 0.566], ["O", 0.1185, 0.9205, 0.7735], ["Mg", 0.4493, 0.1511, 0.8445], ["Mg", 0.1941, 0.2551, 0.8495], ["O", 0.4841, 0.5183, 0.7748], ["Zr", 0.4056, 0.4448, 0.9072], ["Zr", 0.8866, 0.8702, 0.9037], ["O", 0.6084, 0.1304, 0.4591], ["Mg", 0.7861, 0.4935, 0.4956], ["Mg", 0.2983, 0.5136, 0.4828], ["Zr", 0.2057, 0.9712, 0.7095], ["O", 0.6381, 0.2741, 0.5736], ["O", 0.3575, 0.31, 0.8723], ["O", 0.0013, 0.8997, 0.6102], ["O", 0.4432, 0.4565, 0.5697], ["Zr", 0.3472, 0.0562, 0.6007], ["O", 0.6193, 0.8267, 0.7175], ["Zr", 0.9514, 0.0676, 0.6503], ["Mg", 0.9024, 0.5463, 0.7333], ["O", 0.499, 0.2814, 0.8014], ["O", 0.9459, 0.1199, 0.5863], ["Mg", 0.2703, 0.9445, 0.8067], ["Mg", 0.1697, 0.4873, 0.7689], ["O", 0.88, 0.7521, 0.8048], ["O", 0.7779, 0.9907, 0.8698], ["Mg", 0.757, 0.1366, 0.7371], ["O", 0.745, 0.0352, 0.5343], ["O", 0.7888, 0.5094, 0.7776], ["Mg", 0.2998, 0.2339, 0.524], ["O", 0.9574, 0.527, 0.4895], ["O", 0.0161, 0.2451, 0.8483], ["Zr", 0.0744, 0.2662, 0.59], ["Mg", 0.411, 0.461, 0.7174], ["O", 0.2461, 0.9923, 0.6481], ["Zr", 0.919, 0.9577, 0.5532], ["Mg", 0.3847, 0.4122, 0.8163], ["Mg", 0.804, 0.6178, 0.8336], ["O", 0.3924, 0.8065, 0.7925], ["O", 0.7989, 0.9491, 0.6525], ["O", 0.8979, 0.484, 0.8634], ["O", 0.5442, 0.7275, 0.5527], ["O", 0.7471, 0.3198, 0.8308], ["O", 0.1392, 0.5354, 0.8924], ["O", 0.7771, 0.949, 0.9495], ["Mg", 0.0334, 0.768, 0.7777], ["O", 0.0839, 0.6134, 0.5798], ["O", 0.6321, 0.8073, 0.7979], ["Mg", 0.514, 0.6778, 0.8258], ["O", 0.4475, 0.1357, 0.5428], ["O", 0.0849, 0.6951, 0.6544], ["O", 0.0982, 0.5977, 0.9751], ["O", 0.855, 0.1879, 0.6847], ["O", 0.6604, 0.3062, 0.7353], ["Zr", 0.2703, 0.5151, 0.5862], ["O", 0.5336, 0.8952, 0.4836], ["Zr", 0.7179, 0.6945, 0.5898], ["Mg", 0.4509, 0.7915, 0.6012], ["O", 0.9476, 0.7591, 0.9524], ["Zr", 0.9216, 0.3482, 0.8093], ["Zr", 0.994, 0.5329, 0.6329], ["O", 0.6406, 0.5456, 0.8483], ["O", 0.542, 0.0341, 0.8047], ["O", 0.8275, 0.4894, 0.9435], ["O", 0.3437, 0.0348, 0.7517], ["Mg", 0.2713, 0.3106, 0.6648], ["O", 0.1631, 0.6525, 0.7969], ["O", 0.267, 0.5576, 0.7246], ["O", 0.3052, 0.688, 0.6174], ["O", 0.0069, 0.0085, 0.4976], ["O", 0.1164, 0.1394, 0.9776], ["O", 0.9375, 0.3906, 0.5929], ["Zr", 0.5063, 0.9215, 0.7604], ["O", 0.628, 0.6352, 0.9697], ["O", 0.0406, 0.7397, 0.8771], ["O", 0.9111, 0.7218, 0.7235], ["O", 0.7866, 0.226, 0.9086], ["O", 0.2647, 0.6086, 0.533], ["O", 0.5882, 0.0592, 0.7135], ["Mg", 0.7625, 0.39, 0.5866], ["O", 0.6665, 0.4057, 0.6399], ["O", 0.458, 0.5865, 0.4828], ["O", 0.8005, 0.8147, 0.5544], ["O", 0.2747, 0.8446, 0.8694], ["Mg", 0.1793, 0.9952, 0.8888], ["O", 0.4937, 0.9635, 0.6214], ["O", 0.0131, 0.4293, 0.7602], ["O", 0.3727, 0.5694, 0.8584], ["O", 0.0892, 0.2087, 0.6481], ["Zr", 0.6213, 0.1651, 0.5254], ["O", 0.5423, 0.786, 0.8773], ["Zr", 0.6268, 0.9286, 0.6648], ["O", 0.8276, 0.9795, 0.7553], ["O", 0.6095, 0.7629, 0.6333], ["Mg", 0.5432, 0.5576, 0.5346], ["O", 0.5775, 0.4095, 0.918], ["O", 0.9154, 0.4425, 0.6837], ["Mg", 0.7623, 0.3457, 0.6846], ["Mg", 0.0832, 0.639, 0.5173], ["Mg", 0.2476, 0.662, 0.6758], ["Mg", 0.3009, 0.7008, 0.7582], ["O", 0.1216, 0.1504, 0.7316], ["Mg", 0.9934, 0.0495, 0.7596], ["Mg", 0.4244, 0.7685, 0.5057], ["O", 0.6245, 0.1176, 0.9786], ["Zr", 0.778, 0.8132, 0.7584], ["Zr", 0.7451, 0.3906, 0.893], ["O", 0.1964, 0.1113, 0.5621], ["O", 0.2291, 0.1181, 0.4779], ["Zr", 0.4217, 0.8973, 0.9088], ["Zr", 0.6357, 0.4136, 0.7897], ["O", 0.6877, 0.6133, 0.4581], ["O", 0.8253, 0.8594, 0.4637], ["O", 0.3634, 0.2897, 0.7189], ["O", 0.721, 0.3201, 0.4914], ["Mg", 0.5067, 0.2028, 0.7413], ["O", 0.809, 0.7029, 0.8898], ["O", 0.5246, 0.0388, 0.8902], ["Mg", 0.9041, 0.1281, 0.8756], ["O", 0.8546, 0.6557, 0.6282], ["Zr", 0.9768, 0.5983, 0.9139], ["O", 0.2665, 0.0908, 0.8425], ["O", 0.2804, 0.8072, 0.7103], ["O", 0.2317, 0.3487, 0.7983], ["O", 0.3223, 0.4386, 0.9598], ["Zr", 0.5076, 0.3542, 0.6162], ["O", 0.7143, 0.5358, 0.5533], ["O", 0.1585, 0.6151, 0.4564], ["O", 0.1567, 0.4356, 0.6341], ["O", 0.0239, 0.9549, 0.693], ["Zr", 0.1938, 0.9727, 0.513], ["Mg", 0.9967, 0.2816, 0.7166], ["Mg", 0.6907, 0.8778, 0.5091], ["O", 0.2801, 0.989, 0.9386], ["Mg", 0.6448, 0.6687, 0.907], ["O", 0.0106, 0.9972, 0.8928], ["O", 0.2785, 0.8419, 0.478], ["O", 0.9001, 0.212, 0.7678], ["Mg", 0.6292, 0.9283, 0.846], ["O", 0.4512, 0.8146, 0.9602], ["O", 0.3239, 0.3447, 0.4755], ["O", 0.2047, 0.356, 0.5579]]}, "definitions": "The barrier for holes is the channel's valence edge less the insulator's, and that for electrons is the insulator's conduction edge less the channel's. By our own rule, the glass's valence edge passes over one filled level for every 20 anions, which in oxides usually puts it 0.2 to 0.7 eV under the highest, and with nitrogen can put it further. Its conduction edge passes over up to as many empty levels that are spread over fewer than ten atoms.", "run_times": ["r²SCAN and HSE06 on the channel's crystal in our DFT code (8 atoms): 49 s on 16 vCPUs (AMD EPYC).", "melt, quench and vibrations of the glass with PET-MAD, 6 runs (113 atoms): 1,947 to 2,046 s each on 4 vCPUs (AMD EPYC).", "r²SCAN relaxation of the glass in our DFT code, 6 runs (113 atoms): 136 to 338 s each on 16 vCPUs (AMD EPYC, Intel Xeon).", "levels of the glass in our DFT code, once with HSE06 and twice with dielectric-dependent PBE0, 6 runs (113 atoms): 216 to 600 s each on 16 vCPUs (AMD EPYC, Intel Xeon).", "melt and quench of the insulator on the channel with PET-MAD, 10 runs (237 atoms): 766 to 2,568 s each on 16 vCPUs (AMD EPYC, Intel Xeon).", "r²SCAN relaxation of the stack in our DFT code, 10 runs (237 atoms): 173 to 738 s each on 16 vCPUs (AMD EPYC, Intel Xeon)."]}